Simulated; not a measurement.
{"formula": "CoAl", "space_group": "Pm-3m", "property": "the elastic constants, and the bulk, shear and Young's moduli", "method": {"name": "small strains, starting from the crystal as relaxed in revPBE+D3", "program": "our DFT code", "run_in": "revPBE+D3", "as_run": ["Our DFT code strained the relaxed crystal, in revPBE+D3."], "in_general": "The cell is strained slightly along each independent direction, its atoms are relaxed, and the elastic constants are read from the stresses, in the ground state's own method and magnetic order. The moduli are Hill's means for a dense polycrystal at 0 K. They say how a perfect crystal gives at first, and nothing of when it yields or breaks. Our DFT code, VASP or ABINIT gives the forces and stresses, and our own scripts fit the constants to them. Outside our DFT code they also relax the atoms, and they correct VASP's stress for its cutoff."}, "notes": ["Our DFT code strained the relaxed crystal, in revPBE+D3."], "structure": {"cell": {"a": 2.805}, "sites": [["Co", "1a", 0, 0, 0], ["Al", "1b", 0.5, 0.5, 0.5]], "relaxed_in": "revPBE+D3", "starting_structure": "a calculated one from the Open Quantum Materials Database"}, "values": {"bulk_modulus_in_GPa": 202, "shear_modulus_in_GPa": 141, "Young's_modulus_in_GPa": 344}, "notes_on_the_results": {"notes": ["Elastic constants in GPa (atoms relaxed under strains of about 2%): C₁₁ = 345, C₁₂ = 130, C₄₄ = 169.", "A polycrystal, by Hill's mean: bulk modulus 202 GPa, shear modulus 141 GPa, Young's modulus 344 GPa, Poisson's ratio 0.22."]}, "run_times": {"this_calculation": ["Our DFT code, revPBE+D3 relaxation in a fixed cell for the elastic constants, 2 runs (2 atoms, 29×29×29 k-mesh, 1 step): 6 to 10 s each on 16 vCPUs (Intel Xeon)."]}}